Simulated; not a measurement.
{"formula": "K2NaNpCl6", "space_group": "P2_1/c", "property": "orbital make-up of the electronic states", "method": {"name": "r²SCAN+U (U = 1 eV on Np), with Löwdin's projections of the states", "program": "dft", "known_error": "We haven't tested it with a U on an f shell, and without a U another choice of orbitals often changes a share by 10 to 60% of itself, and typically moves a centre by 0.1 eV, or by 0.3 for an early metal's d and 0.7 for a metal's p."}, "notes": ["The DFT code projects the states on free atoms' orbitals, made orthogonal by Löwdin's method, and our own script averages over energy, so counts and shares are approximate.", "A shell's centre is the mean energy of the middle 80% of its filled states, over all its element's atoms, and its marks are the means around their 10% and 90% points. Its count includes its share of the bonds, so a formally empty shell has one too.", "Energies are from the valence-band top, and states are counted down to −12 eV, or −17 for K 3p, Np 6d and Cl 3p. A shell may have gaps between its marks, so its centre is a mean and needn't be a level. Weight in a distant band can pull a mark far out, and the centre too.", "The U lowers the filled states of the shell that it acts on and raises the empty ones, so these figures depend on its size.", "In reality the 5f states of Np are much changed by spin–orbit coupling and by correlation, which are left out, so their figures are only a rough guide.", "The shares of the highest filled and the lowest empty state are means over any states that are degenerate with them. Those within 0.3 eV can differ, since a flatter band nearby can outweigh that state.", "The rest of the states lies in shells that aren't named, such as most elements' outer s, or in no orbital, as between the atoms. Most metals' empty p shells aren't projected on, so their neighbours' counts and shares take in part of that weight.", "The d shell of Np is wide enough to take in part of the neighbours' states, so its weight in the filled states can be too high.", "The remaining notes are on the crystal's structure and ground state.", "The ground state's moments on neptunium are the spins alone, without the orbital moments that spin–orbit coupling brings. The real moments on neptunium, and their order, may be quite different, or they may vanish.", "With spin–orbit coupling a gap in r²SCAN+U is usually too narrow, so it needn't be nearer the real one than the gap without.", "r²SCAN+U can choose the wrong magnetic order, or give one to a crystal that really has none."], "caution": "The crystal's structure or ground state is in some doubt; see the notes after the results.", "structure": {"cell": {"a": 7.251, "b": 7.751, "c": 12.672, "beta": 124.09}, "sites": [["K", "4e", 0.2225, 0.076, 0.7499], ["Na", "2a", 0, 0, 0], ["Np", "2d", 0.5, 0, 0.5], ["Cl", "4e", 0.137, 0.1951, 0.4416], ["Cl", "4e", 0.2562, 0.701, 0.4441], ["Cl", "4e", 0.3639, 0.0399, 0.2508]], "relaxed_in": "r²SCAN+U (U = 1 eV on Np)", "starting_structure": "a calculated one from the Alexandria database"}, "values": {"filled_shells": {"K 3p": {"electrons_per_atom": 6.0, "centre_eV": -13.31, "lower_mark_eV": -13.4, "upper_mark_eV": -13.3}, "Np 6d": {"electrons_per_atom": 1.7, "centre_eV": null, "lower_mark_eV": null, "upper_mark_eV": -3.2}, "Np 5f": {"electrons_per_atom": 4.2, "centre_eV": -0.27, "lower_mark_eV": -2.0, "upper_mark_eV": 0.0}, "Cl 3p": {"electrons_per_atom": 5.6, "centre_eV": -3.11, "lower_mark_eV": -4.0, "upper_mark_eV": -2.5}}, "shares_within_0.3_eV_of_the_valence_band_top_percent": {"Np 5f": 91, "Cl 3p": 8, "the rest": 1}, "shares_within_0.3_eV_of_the_conduction_band_bottom_percent": {"Np 5f": 95, "Cl 3p": 3, "the rest": 2}, "shares_of_the_highest_filled_state_percent": {"Np 5f": 88, "Cl 3p": 11, "the rest": 1}, "shares_of_the_lowest_empty_state_percent": {"Np 5f": 97, "Cl 3p": 1, "the rest": 2}, "other_spins_edge_below_the_valence_band_top_eV": 2.41, "other_spins_edge_above_the_conduction_band_bottom_eV": 0.78, "top_and_bottom_have_opposite_spins": false}, "ground_state": {"method": "r²SCAN+U", "program": "dft", "energy_above_hull_meV_per_atom": 29, "magnetic_order": "ferromagnetic", "kind_of_order_is_decided_in_this_method": false}, "notes_on_the_results": {"notes": ["Part of Np 6d lies far down, among the s bands, which pull its lower mark down to −15.4 eV, and can pull its centre too, which comes out at −5.74 eV, so neither is given as a value.", "The highest energy at which K 3p holds most of the states is −13.20 eV, and the next band begins 8.65 eV above that.", "The remaining notes are on the crystal's structure and ground state.", "The magnetic order is undecided, since the lowest states are too close to rank with confidence. The spins lie 7.3 Å or more apart and hardly couple, so they would be paramagnetic at all but the lowest temperatures.", "The electrons with a U may settle in several states, and this is the lowest that a search found in this cell."]}, "run_times": {"this_property": ["r²SCAN+U single point with density of states (20 atoms, 48 k-points, 336-point k-mesh for the density of states, spin-polarised): 2.6 min on 16 vCPUs (Intel Xeon)."]}}